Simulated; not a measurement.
{"formula": "ThCo2P2", "space_group": "P4/nmm", "property": "relaxed structure and formation energy", "method": {"name": "r²SCAN", "program": "our DFT code", "known_error": "On magnetic metals in our tests, it missed measured formation enthalpies by 0.08 eV per atom and volumes by 2% on average. Its competing phases and elements may have used one too. Put on one zero, their energies agreed within 0.13 meV per atom in nine of ten, but about one magnetic run in fifty ended in another state."}, "notes": ["A learned potential took the relaxation's first steps, and DFT finished it. No distortion of lower symmetry was looked for, except any that an order of spins or orbitals brings, so the crystal may be unstable against one.", "The values with spin–orbit coupling rest on a further run, with no atom moved and the spins started along c. All the others leave it out. In our tests on ThN and ThTe, the coupling raised the formation energy by 0.01 eV per atom in our DFT code, but by 0.06 and 0.03 in VASP.", "The hull is built from a list of measured and predicted phases of these elements, in the same method. Most of those were relaxed by a learned potential and then loosely by DFT, which in a few left the potential's cell as it was.", "In our tests the cohesive energies of 22 transition metals missed by 0.4 eV per atom on average, and a compound carries its elements' errors in proportion.", "In our tests the cohesive energies of Th to Cm missed by up to 1 eV per atom.", "The states at the Fermi level are averaged over about 0.1 eV.", "A label such as Co1 counts that element's sites, in the structure's order.", "The formation energy is relative to fcc Th, ferromagnetic fcc Co (lower in r²SCAN than its usual form) and black P (measured enthalpies usually start from red P or else from white P, which lies higher).", "r²SCAN puts the magnetic metals Cr, Fe and Co too low in energy beside many of their compounds, so one that has been made can seem unstable, most of all where that element is among its competing phases. In our tests, the formation energies of CoSb, Co₂P, Zr₂Co, HfCo₂, FeGe, FeSi and Cr₃Si lay about 0.1 to 0.2 eV per atom above measured ones, but those of Pt's alloys with Cr or Fe (CrPt₃, FePt, FePt₃ and Fe₃Pt) lay about as far below.", "Thorium has no stable isotope, so this crystal is radioactive.", "r²SCAN can give a metal moments that are too large, or that the real one lacks, and can choose the wrong order."], "caution": "Some of these results are doubtful; see the notes after them.", "values": {"formation_energy_eV_per_atom": -1.04, "energy_above_hull_meV_per_atom": 0, "cohesive_energy_eV_per_atom": 5.47, "band_gap_eV": 0.0, "states_at_fermi_level_per_eV_per_atom": 0.29, "unenhanced_sommerfeld_coefficient_mJ_per_K2_per_mol_of_atoms": 0.68, "density_g_per_cm3": 9.32, "volume_Å3_per_atom": 14.67, "magnetic_order": "antiferromagnetic", "kind_of_order_is_decided_in_this_method": false, "net_moment_μB_per_formula_unit": 0.0, "formation_energy_with_spin_orbit_eV_per_atom": -1.038, "band_gap_with_spin_orbit_eV": 0.0, "states_at_fermi_level_with_spin_orbit_per_eV_per_atom": 0.29, "dimensions_of_bonding": 3, "is_polar": false, "nearest_neighbours_Å": {"Co–P": 2.24, "Th–Co": 3.02}, "neighbours": {"Th": "9 Co (4 at 3.02, 4 at 3.12 and 1 at 3.25 Å) and 8 P (4 at 3.03 and 4 at 3.05 Å) [1 more P at 3.43 Å]", "Co1": "4 P at 2.33 Å, 4 Co at 2.85 Å and 4 Th at 3.02 Å [CoP₄ tetrahedron, angles 105 to 120°]", "Co2": "5 P (4 at 2.24 and 1 at 2.37 Å) and 5 Th (4 at 3.12 and 1 at 3.25 Å) [distorted CoP₅ square pyramid]", "P1": "4 Co at 2.24 Å and 4 Th at 3.03 Å", "P2": "5 Co (4 at 2.33 and 1 at 2.37 Å) and 4 Th at 3.05 Å"}, "lowest_mixture_of_other_formulas": [{"formula": "Th2Co12P7", "space_group": "P-6", "share_of_atoms": 0.7, "formation_energy_eV_per_atom": -0.694, "structure_is_by_analogy": true}, {"formula": "Th3P4", "space_group": "I-43d", "share_of_atoms": 0.233, "formation_energy_eV_per_atom": -1.63, "structure_is_from": "the Materials Project"}, {"formula": "ThP", "space_group": "Fm-3m", "share_of_atoms": 0.067, "formation_energy_eV_per_atom": -1.741, "structure_is_from": "the Materials Project"}], "energy_above_that_mixture_meV_per_atom": -58}, "structure": {"origin_choice": 2, "cell": {"a": 4.028, "c": 9.042}, "sites": [["Th", "2c", 0.25, 0.25, 0.2494], ["Co", "2a", 0.75, 0.25, 0], ["Co", "2c", 0.25, 0.25, 0.6084], ["P", "2b", 0.75, 0.25, 0.5], ["P", "2c", 0.25, 0.25, 0.8702]], "relaxed_in": "r²SCAN", "before_relaxation": {"source": "a calculated one from the Materials Project", "space_group": "P4/nmm", "origin_choice": 2, "cell": {"a": 4.027, "c": 9.044}, "sites": [["Th", "2c", 0.25, 0.25, 0.2493], ["Co", "2a", 0.75, 0.25, 0], ["Co", "2c", 0.25, 0.25, 0.6086], ["P", "2b", 0.75, 0.25, 0.5], ["P", "2c", 0.25, 0.25, 0.8701]]}}, "notes_on_the_results": {"notes": ["Learned potentials relaxed some other structures of this formula and put them higher, and DFT didn't calculate them, so one may still be lower. The nearest are in space groups Pnma and I4/mmm, and are estimated to lie about 50 and 55 meV per atom higher.", "The relaxed crystal is itself among the listed phases, one from the Materials Project, and the Materials Project or the COD lists a sample in its space group.", "The magnetic order is undecided, since the lowest states are too close to rank with confidence.", "Its electrons could fill whole bands, but these overlap the next by at least 1.54 eV."]}, "run_times": {"relaxation_and_ground_state": ["Our DFT code, r²SCAN single point, 7 runs (10 atoms): from 10 s (64 k-points, spin-polarised) to 32 s (576 k-points, spin-polarised) on 4 vCPUs (AMD EPYC), summing to 2.0 min.", "Our DFT code, r²SCAN single point, 7 runs (spin-polarised): from 16 s (20 atoms, 196 k-points, light settings) to 62 s (40 atoms, 96 k-points, light settings) on 16 vCPUs (AMD EPYC), summing to 3.2 min.", "Our DFT code, r²SCAN relaxation (10 atoms, 256 k-points, spin-polarised, 6 steps): 13 s on 16 vCPUs (AMD EPYC).", "Our DFT code, r²SCAN single point (10 atoms, 294 k-points, spin-polarised, light settings): 47 s on 4 vCPUs (AMD EPYC).", "Our DFT code, r²SCAN single point, 2 runs (20 atoms, spin-polarised, light settings): 15 s (147 k-points) and 22 s (196 k-points) on 16 vCPUs (AMD EPYC).", "Our DFT code, r²SCAN relaxation (20 atoms, 147 k-points, spin-polarised, 7 steps): 3.1 min on 16 vCPUs (AMD EPYC).", "Our DFT code, r²SCAN single point with band energies (20 atoms, 288 k-points, bands at 103 k-points, spin-polarised): 51 s on 16 vCPUs (AMD EPYC).", "Our DFT code, r²SCAN single point with density of states (20 atoms, 98 k-points, 784-point k-mesh for the density of states, spin-polarised): 36 s on 16 vCPUs (AMD EPYC).", "Our DFT code, r²SCAN+SOC single point with density of states (20 atoms, 98 k-points, 784-point k-mesh for the density of states): 6.5 min on 16 vCPUs (AMD EPYC).", "Together these used 4.2 vCPU-hours."]}}